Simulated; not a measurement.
{"formula": "ScPd4Sn", "space_group": "C2/m", "property": "plasma frequency and Fermi velocity", "method": {"name": "r²SCAN", "program": "The DFT code and BoltzTraP2 26.3.1", "known_error": "In our tests on 28 metals, its plasma frequencies missed the measured ones by 13% in the median and were mostly too high, most of all in the magnets Fe and FeSn, at 1.7 and 2.6 times the measured."}, "notes": ["BoltzTraP2 interpolated the bands from 4521 irreducible k-points. The sums over the Fermi surface are at 300 K, without spin–orbit coupling. The plasma frequency is Drude's, unscreened. All electrons are taken to have one mean free path λ, which isn't calculated. Correlations that make electrons heavier are left out."], "values": {"plasma_frequency_eV": 4.11, "rms_fermi_velocity_1e5_m_per_s": 4.72, "resistivity_times_mean_free_path_1e-16_ohm_m2": 15.0, "lowest_plasma_frequency_eV": 3.75, "highest_plasma_frequency_eV": 4.53, "resistivity_times_mean_free_path_along_best_axis_1e-16_ohm_m2": 12.5, "resistivity_times_mean_free_path_along_worst_axis_1e-16_ohm_m2": 17.1}, "structure": {"cell": {"a": 9.394, "b": 3.722, "c": 6.047, "beta": 110.62}, "sites": [["Sc", "2a", 0, 0, 0], ["Pd", "4i", 0.3344, 0, 0.1674], ["Pd", "4i", 0.3398, 0, 0.672], ["Sn", "2c", 0, 0, 0.5]], "relaxed_in": "r²SCAN", "starting_structure": "a calculated one from the Alexandria database"}, "ground_state": {"method": "r²SCAN", "program": "dft", "energy_above_hull_meV_per_atom": 57, "magnetic_order": "none"}, "notes_on_the_results": {"notes": ["The plasma frequency is 4.53 eV along b, 4.00 at 4° from a and 3.75 at 4° from the normal to the ab plane, with a root mean square of 4.11. On their own k-mesh, these sums have 0.48 states per eV and atom at the Fermi level.", "The resistivity times λ is 12.5 × 10⁻¹⁶ Ω m² along b, 16.4 at 4° from a and 17.1 at 4° from the normal to the ab plane, with a harmonic mean of 15.0."]}, "run_times": {"this_property": ["r²SCAN single point with band energies, 9 runs (6 atoms, 525 k-points): from 6 s (bands at 320 k-points) to 39 s (bands at 1,513 k-points) on 16 vCPUs, summing to 2.6 min.", "BoltzTraP2, band interpolation and Boltzmann transport, 3 runs (6 atoms, 5 bands): from 9 s (218 irreducible k-points) to 13 s (1,513 irreducible k-points) on 4 vCPUs (AMD EPYC), summing to 31 s.", "BoltzTraP2, band interpolation and Boltzmann transport (6 atoms, 5 bands, 4,521 irreducible k-points): 51 s on 32 vCPUs (AMD EPYC).", "Together these used 71 vCPU-minutes."]}}